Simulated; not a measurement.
{"formula": "CeS2Cl2", "space_group": "C2/m", "property": "orbital make-up of the electronic states", "method": {"name": "r²SCAN+rVV10, with Löwdin's projections of the states", "program": "our DFT code", "known_error": "In our tests on 61 crystals, our DFT code and VASP agreed within 0.05 eV on a centre and 1 point on a share nine times in ten, but another choice of orbitals often changes a share by 10 to 60% of itself, and typically moves a centre by 0.1 eV, or by 0.3 for an early metal's d and 0.7 for a metal's p."}, "notes": ["Our DFT code projects the states on free atoms' orbitals, made orthogonal by Löwdin's method, and our own script averages over energy, so counts and shares are approximate.", "A shell's centre is the mean energy of the middle 80% of its filled states, over all its element's atoms, and its marks are the means around their 10% and 90% points. Its count includes its share of the bonds, so a formally empty shell has one too.", "Energies are from the valence-band top, and states are counted down to −12 eV, or −17 for Ce 5d, S 3p and Cl 3p. A shell may have gaps between its marks, so its centre is a mean and needn't be a level. Weight in a distant band can pull a mark far out, and the centre too.", "The shares of the highest filled and the lowest empty state are means over any states that are degenerate with them. Those within 0.3 eV can differ, since a flatter band nearby can outweigh that state.", "The rest of the states lies in shells that aren't named, such as most elements' outer s, or in no orbital, as between the atoms. Most metals' empty p shells aren't projected on, so their neighbours' counts and shares take in part of that weight.", "The d shell of Ce is wide enough to take in part of the neighbours' states, so its weight in the filled states can be too high.", "These states are calculated without spin–orbit coupling, which would split Ce 4f."], "caution": "The crystal's structure or ground state is in some doubt; see the notes after the results.", "values": {"filled_shells": {"Ce 5d": {"electrons_per_atom": 2.0, "centre_eV": null, "lower_mark_eV": null, "upper_mark_eV": -1.0}, "Ce 4f": {"electrons_per_atom": 1.0, "centre_eV": -1.22, "lower_mark_eV": -3.1, "upper_mark_eV": -0.1}, "S 3p": {"electrons_per_atom": 4.1, "centre_eV": -2.79, "lower_mark_eV": -5.5, "upper_mark_eV": -0.5}, "Cl 3p": {"electrons_per_atom": 5.3, "centre_eV": -2.95, "lower_mark_eV": -4.0, "upper_mark_eV": -2.2}}, "shares_within_0.3_eV_of_the_valence_band_top_percent": {"S 3p": 61, "Ce 4f": 33, "Ce 5d": 4, "Cl 3p": 1, "the rest": 1}, "shares_within_0.3_eV_of_the_conduction_band_bottom_percent": {"Ce 4f": 96, "S 3p": 1, "Cl 3p": 1, "Ce 5d": 1}, "shares_of_the_highest_filled_state_percent": {"S 3p": 55, "Ce 4f": 40, "Ce 5d": 4, "the rest": 1}, "shares_of_the_lowest_empty_state_percent": {"Ce 4f": 98, "Ce 5d": 1, "S 3p": 1, "the rest": 1}}, "structure": {"cell": {"a": 6.805, "b": 12.858, "c": 6.671, "beta": 112.97}, "sites": [["Ce", "4g", 0, 0.1498, 0], ["S", "4i", 0.1463, 0, 0.3303], ["S", "4i", 0.3237, 0, 0.1447], ["Cl", "8j", 0.271, 0.2974, 0.2502]], "relaxed_in": "r²SCAN+rVV10", "starting_structure": "a calculated one from the Alexandria database"}, "ground_state": {"method": "r²SCAN+rVV10", "program": "our DFT code", "energy_above_hull_meV_per_atom": 82, "magnetic_order": "none"}, "notes_on_the_results": {"notes": ["Part of Ce 5d lies far down, among the s bands, which pull its lower mark down to −14.0 eV, and can pull its centre too, which comes out at −4.48 eV, so neither is given as a value.", "The remaining notes are on the crystal's structure and ground state.", "At its size, the gap in r²SCAN+rVV10 is typically 20 to 40% too narrow, by our tests, and can be under half the real one."]}, "run_times": {"this_property": ["Our DFT code, r²SCAN+rVV10 single point with density of states (10 atoms, 5×5×5 k-mesh, 900-point k-mesh for the density of states): 50 s on 16 vCPUs (Intel Xeon)."]}}